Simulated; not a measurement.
{"formula": "Ba2ZnSb2", "space_group": "Ibam", "property": "point defect", "of": {"defect": "Li on Zn's site"}, "method": {"name": "r²SCAN+rVV10 supercell at one k-point, searched from several starting structures in PBEsol, corrected for its size, and set against HSE06's band edges", "program": "VASP 6.6.1, with our DFT code for the band edges and the permittivity, and pydefect 0.10.1 for the correction", "known_error": "Twenty-four acceptors' levels were 0.26 eV from measured ones on average, and mostly too deep; formation energies were 0.5 eV off for Schottky and Frenkel pairs, nearly all in halides, and a like calculation of neutral oxygen vacancies was 0.8 eV off."}, "notes": ["Charges from +1 to −1 were calculated, in a supercell of 50 atoms whose images lie 13.1 Å apart. There, at one mean-value k-point, away from Γ, VASP relaxed seven defect structures with PBEsol, and then, with r²SCAN+rVV10, the best at each charge that the defect held. A relaxation stops, often at its first step in the second functional, once it is predicted to gain under 4 meV more in the first or 8 meV in the second, and that gain is counted. One that runs out of steps may have up to 50 meV left. The size correction (after Kumagai and Oba) uses a static permittivity of 16 to 23 by axis.", "Only the nearest neighbours are listed, so longer bonds may be left out.", "The remaining notes are on the crystal's structure and ground state.", "Without spin–orbit coupling, a narrow gap in r²SCAN+rVV10 of a compound of Sb, Te, Hg or Tl can be too wide as well as too narrow.", "With spin–orbit coupling a gap in r²SCAN+rVV10 is usually too narrow, so it needn't be nearer the real one than the gap without."], "structure": {"cell": {"a": 7.197, "b": 14.161, "c": 6.966}, "sites": [["Ba", "8j", 0.2038, 0.3632, 0], ["Zn", "4a", 0, 0, 0.25], ["Sb", "8j", 0.2054, 0.1104, 0]], "relaxed_in": "r²SCAN+rVV10", "starting_structure": "a measured one from the Crystallography Open Database"}, "values": {"host_band_gap_eV": 0.8, "stable_charges": [0, -1], "transition_levels": [{"charges": "0/-1", "above_valence_band_eV": 0.02, "below_conduction_band_eV": 0.78, "kind": "shallow acceptor"}], "formation_energy_with_fermi_level_at_valence_band_top_eV": {"0": 0.33, "-1": 0.35}, "formation_energy_with_fermi_level_in_mid_gap_eV": -0.05, "growth_for_these_energies": {"favours_the_defect": "most", "chemical_potentials_from_elements_at_0_K_eV": {"Li": -1.01, "Zn": -0.48}, "in_equilibrium_with": ["solid Ba₅Sb₄ from the Materials Project", "solid Li₄Ba₃Sb₄ from the Materials Project"]}}, "ground_state": {"method": "r²SCAN+rVV10", "program": "our DFT code", "energy_above_hull_meV_per_atom": 0, "magnetic_order": "none"}, "notes_on_the_results": {"notes": ["Aligned by the mean electrostatic potential, HSE06's valence-band top lies 0.15 eV below r²SCAN+rVV10's, and its conduction-band bottom 0.16 eV above r²SCAN+rVV10's, whose gap is 0.48 eV with the supercell's settings. These values leave out spin–orbit coupling, which narrows the ground state's gap by 0.20 eV. Unless it is said below, a deep level stays put while those edges move, so its depth changes by that edge's shift.", "The level (0/−1) is shallow: no deeper state of its hole was found by a search that began in PBEsol, and a hydrogen-like model with a calculated band mass of 0.47 free-electron masses binds it by roughly 0.019 eV.", "At a charge of −1, it has 4 Sb at 2.86 Å, 4 Ba at 3.34 Å and 2 Zn at 3.43 Å, where Zn had 4 Sb at 2.77 Å, 4 Ba at 3.37 Å and 2 Zn at 3.48 Å.", "With the Fermi level less than 0.45 eV below the conduction-band bottom its energy is below zero, so it would form until it had pushed the Fermi level back."]}, "run_times": {"this_property": ["Our DFT code, r²SCAN single point, 2 runs (10 atoms): 12 s (32 k-points) and 15 s (128 k-points) on 4 vCPUs (AMD EPYC).", "Our DFT code, r²SCAN single point with band energies (10 atoms, 72 k-points, bands at 80 k-points): 10 s on 16 vCPUs (AMD EPYC).", "Our DFT code, r²SCAN single point with band energies, 2 runs (10 atoms): 9 s (48 k-points, bands at 4 k-points) and 18 s (72 k-points, bands at 22 k-points) on 4 vCPUs.", "Our DFT code, HSE06 single point with band energies (10 atoms, 48 k-points, bands at 2 k-points): 3.6 min on 16 vCPUs (AMD EPYC).", "Our DFT code, r²SCAN DFPT Γ-point phonons, permittivity and Born charges with their ground state (10 atoms, 128 k-points, further k-points of its own for the field's response): 8.3 min on 4 vCPUs (Intel Xeon 6975P-C).", "pydefect, finite-size charge corrections, 6 runs: 3 s each on 4 vCPUs (AMD EPYC), summing to 18 s.", "Its runs, timed or not, include those on the perfect crystal, and any on an element, but not those behind its hull of competing phases."]}}